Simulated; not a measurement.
{"series": "dissociative adsorption, as the reaction changes (crystal: GaAs; face: (110); cover of the other sites: none; at two bonded surface atoms (bare Ga and bare P))", "what_changes": "the reaction", "about": "These values are gathered from the members' own records, and the series may have further members that aren't given here. A pair of members is compared in the methods that have both. The methods disagree on it if two put it in opposite orders, each by more than any stated margin, and it's otherwise too close to tell if one is within that margin. Signs are counted likewise. A percentage is null where the mean size is within the margin. Agreement between methods doesn't show that they're right.", "quantities": [{"quantity": "the barrier from the lowest earlier minimum on the surface to the saddle, in eV"}, {"quantity": "the largest rise on the whole way from the reactants to the products, any desorption included, in eV"}, {"quantity": "the saddle's energy from the gas, in eV", "methods_and_checks": ["Plane-wave PAW DFT on slabs in the DFT code, with no zero-point terms. A learned potential proposed the structures, r²SCAN+rVV10 converged them, and any other method is a single point on those. This sort of step missed our check against measurements. Against 3 measured activation energies of hydrides' and HCl's sticking on Si(001) and Ge(001), with zero-point terms added and the lowest of our mechanisms for each, r²SCAN+rVV10 was off by 0.33 eV on average (98% of their mean size), and too low in each. On the same structures the error was 0.26 eV (77%) in HSE06-D3(BJ), 0.21 eV (62%) in rev-vdW-DF2, 0.19 eV (57%) in RPBE. An apparent activation energy of sticking is only a rough measure of the saddle's energy from the gas. RPBE has no dispersion term, so can put a state that dispersion binds, as it does a large adsorbed molecule, far too high. The methods' agreement is therefore also counted without it."], "members": [{"member": "AsH₃(g) → AsH₂* + H*", "note": "Its own record lists a doubt. Its barrier is out of a deeper well, in which a bond has already changed.", "r²SCAN+rVV10": 0.23, "HSE06-D3(BJ)": 0.07, "rev-vdW-DF2": 0.23, "RPBE": 0.81, "ωB97M-V": 0.35}, {"member": "Ga(CH₃)₃(g) → Ga(CH₃)₂* + CH₃*", "note": "A path with no barrier was found."}, {"member": "PH₃(g) → PH₂* + H*", "r²SCAN+rVV10": 0.36, "HSE06-D3(BJ)": 0.28, "rev-vdW-DF2": 0.48, "RPBE": 0.94, "ωB97M-V": 0.73}], "agreement": {"margin": 0.03, "all methods but RPBE": {"on_each_member's_sign": {"agree": 2, "disagree": 0}, "on_each_pair's_order": {"agree": 1, "disagree": 0}}, "all methods": {"on_each_member's_sign": {"agree": 2, "disagree": 0}, "on_each_pair's_order": {"agree": 1, "disagree": 0}}, "HSE06-D3(BJ) against r²SCAN+rVV10": {"on_each_member's_sign": {"agree": 2, "disagree": 0}, "on_each_pair's_order": {"agree": 1, "disagree": 0}, "mean_difference": -0.12, "mean_absolute_difference_as_percent_of_the_mean_size": 40.7, "mean_absolute_difference_in_changes_between_members_as_percent_of_their_mean_size": 61.5}, "rev-vdW-DF2 against r²SCAN+rVV10": {"on_each_member's_sign": {"agree": 2, "disagree": 0}, "on_each_pair's_order": {"agree": 1, "disagree": 0}, "mean_difference": 0.06, "mean_absolute_difference_as_percent_of_the_mean_size": 20.3, "mean_absolute_difference_in_changes_between_members_as_percent_of_their_mean_size": 92.3}, "ωB97M-V against r²SCAN+rVV10": {"on_each_member's_sign": {"agree": 2, "disagree": 0}, "on_each_pair's_order": {"agree": 1, "disagree": 0}, "mean_difference": 0.245, "mean_absolute_difference_as_percent_of_the_mean_size": 83.1, "mean_absolute_difference_in_changes_between_members_as_percent_of_their_mean_size": 192.3}, "RPBE against r²SCAN+rVV10": {"on_each_member's_sign": {"agree": 2, "disagree": 0}, "on_each_pair's_order": {"agree": 1, "disagree": 0}, "mean_difference": 0.58, "mean_absolute_difference_as_percent_of_the_mean_size": 196.6, "mean_absolute_difference_in_changes_between_members_as_percent_of_their_mean_size": 0.0}}}, {"quantity": "the adsorption energy, in eV", "methods_and_checks": ["Plane-wave PAW DFT on slabs in the DFT code, with no zero-point terms. A learned potential proposed the structures, r²SCAN+rVV10 converged them, and any other method is a single point on those. This sort of step missed our check against measurements. Against 3 measured activation energies of hydrides' and HCl's sticking on Si(001) and Ge(001), with zero-point terms added and the lowest of our mechanisms for each, r²SCAN+rVV10 was off by 0.33 eV on average (98% of their mean size), and too low in each. On the same structures the error was 0.26 eV (77%) in HSE06-D3(BJ), 0.21 eV (62%) in rev-vdW-DF2, 0.19 eV (57%) in RPBE. An apparent activation energy of sticking is only a rough measure of the saddle's energy from the gas. RPBE has no dispersion term, so can put a state that dispersion binds, as it does a large adsorbed molecule, far too high. The methods' agreement is therefore also counted without it."], "members": [{"member": "AsH₃(g) → AsH₂* + H*", "note": "Its own record lists a doubt. Its barrier is out of a deeper well, in which a bond has already changed.", "r²SCAN+rVV10": -0.67, "HSE06-D3(BJ)": -0.85, "rev-vdW-DF2": -0.51, "RPBE": -0.05, "ωB97M-V": -0.68}, {"member": "Ga(CH₃)₃(g) → Ga(CH₃)₂* + CH₃*", "note": "Its own record lists a doubt. A deeper minimum, in which a bond had already parted, isn't counted.", "r²SCAN+rVV10": -1.09, "HSE06-D3(BJ)": -1.25, "rev-vdW-DF2": -0.88, "RPBE": 0.14, "ωB97M-V": -1.06}, {"member": "PH₃(g) → PH₂* + H*", "r²SCAN+rVV10": -0.84, "HSE06-D3(BJ)": -0.97, "rev-vdW-DF2": -0.68, "RPBE": -0.21, "ωB97M-V": -0.8}], "agreement": {"margin": 0.03, "all methods but RPBE": {"on_each_member's_sign": {"agree": 3, "disagree": 0}, "on_each_pair's_order": {"agree": 3, "disagree": 0}}, "all methods": {"on_each_member's_sign": {"agree": 2, "disagree": 1}, "on_each_pair's_order": {"agree": 1, "disagree": 2}}, "HSE06-D3(BJ) against r²SCAN+rVV10": {"on_each_member's_sign": {"agree": 3, "disagree": 0}, "on_each_pair's_order": {"agree": 3, "disagree": 0}, "mean_difference": -0.157, "mean_absolute_difference_as_percent_of_the_mean_size": 18.1, "mean_absolute_difference_in_changes_between_members_as_percent_of_their_mean_size": 11.9}, "rev-vdW-DF2 against r²SCAN+rVV10": {"on_each_member's_sign": {"agree": 3, "disagree": 0}, "on_each_pair's_order": {"agree": 3, "disagree": 0}, "mean_difference": 0.177, "mean_absolute_difference_as_percent_of_the_mean_size": 20.4, "mean_absolute_difference_in_changes_between_members_as_percent_of_their_mean_size": 11.9}, "ωB97M-V against r²SCAN+rVV10": {"on_each_member's_sign": {"agree": 3, "disagree": 0}, "on_each_pair's_order": {"agree": 3, "disagree": 0}, "mean_difference": 0.02, "mean_absolute_difference_as_percent_of_the_mean_size": 3.1, "mean_absolute_difference_in_changes_between_members_as_percent_of_their_mean_size": 11.9}, "RPBE against r²SCAN+rVV10": {"on_each_member's_sign": {"agree": 2, "disagree": 1}, "on_each_pair's_order": {"agree": 1, "disagree": 2}, "mean_difference": 0.827, "mean_absolute_difference_as_percent_of_the_mean_size": 95.4, "mean_absolute_difference_in_changes_between_members_as_percent_of_their_mean_size": 145.2}}}, {"quantity": "the reaction energy, in eV", "methods_and_checks": ["Plane-wave PAW DFT on slabs in the DFT code, with no zero-point terms. A learned potential proposed the structures, r²SCAN+rVV10 converged them, and any other method is a single point on those. This sort of step missed our check against measurements. Against 3 measured activation energies of hydrides' and HCl's sticking on Si(001) and Ge(001), with zero-point terms added and the lowest of our mechanisms for each, r²SCAN+rVV10 was off by 0.33 eV on average (98% of their mean size), and too low in each. On the same structures the error was 0.26 eV (77%) in HSE06-D3(BJ), 0.21 eV (62%) in rev-vdW-DF2, 0.19 eV (57%) in RPBE. An apparent activation energy of sticking is only a rough measure of the saddle's energy from the gas. RPBE has no dispersion term, so can put a state that dispersion binds, as it does a large adsorbed molecule, far too high. The methods' agreement is therefore also counted without it."], "members": [{"member": "AsH₃(g) → AsH₂* + H*", "note": "Its own record lists a doubt. Its barrier is out of a deeper well, in which a bond has already changed.", "r²SCAN+rVV10": -1.11, "HSE06-D3(BJ)": -1.29, "rev-vdW-DF2": -0.97, "RPBE": -0.51, "ωB97M-V": -1.12}, {"member": "Ga(CH₃)₃(g) → Ga(CH₃)₂* + CH₃*", "note": "Its own record lists a doubt. A deeper minimum, in which a bond had already parted, isn't counted.", "r²SCAN+rVV10": -1.58, "HSE06-D3(BJ)": -1.8, "rev-vdW-DF2": -1.33, "RPBE": -0.26, "ωB97M-V": -1.64}, {"member": "PH₃(g) → PH₂* + H*", "r²SCAN+rVV10": -0.9, "HSE06-D3(BJ)": -1.05, "rev-vdW-DF2": -0.76, "RPBE": -0.31, "ωB97M-V": -0.88}], "agreement": {"margin": 0.03, "all methods but RPBE": {"on_each_member's_sign": {"agree": 3, "disagree": 0}, "on_each_pair's_order": {"agree": 3, "disagree": 0}}, "all methods": {"on_each_member's_sign": {"agree": 3, "disagree": 0}, "on_each_pair's_order": {"agree": 1, "disagree": 2}}, "HSE06-D3(BJ) against r²SCAN+rVV10": {"on_each_member's_sign": {"agree": 3, "disagree": 0}, "on_each_pair's_order": {"agree": 3, "disagree": 0}, "mean_difference": -0.183, "mean_absolute_difference_as_percent_of_the_mean_size": 15.3, "mean_absolute_difference_in_changes_between_members_as_percent_of_their_mean_size": 10.3}, "rev-vdW-DF2 against r²SCAN+rVV10": {"on_each_member's_sign": {"agree": 3, "disagree": 0}, "on_each_pair's_order": {"agree": 3, "disagree": 0}, "mean_difference": 0.177, "mean_absolute_difference_as_percent_of_the_mean_size": 14.8, "mean_absolute_difference_in_changes_between_members_as_percent_of_their_mean_size": 16.2}, "ωB97M-V against r²SCAN+rVV10": {"on_each_member's_sign": {"agree": 3, "disagree": 0}, "on_each_pair's_order": {"agree": 3, "disagree": 0}, "mean_difference": -0.0167, "mean_absolute_difference_as_percent_of_the_mean_size": 2.5, "mean_absolute_difference_in_changes_between_members_as_percent_of_their_mean_size": 11.8}, "RPBE against r²SCAN+rVV10": {"on_each_member's_sign": {"agree": 3, "disagree": 0}, "on_each_pair's_order": {"agree": 1, "disagree": 2}, "mean_difference": 0.837, "mean_absolute_difference_as_percent_of_the_mean_size": 69.9, "mean_absolute_difference_in_changes_between_members_as_percent_of_their_mean_size": 107.4}}}]}